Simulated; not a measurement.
{"formula": "Cu2Au4Ga", "space_group": "I4/mmm", "property": "orbital make-up of the electronic states", "method": {"name": "r²SCAN, with Löwdin's projections of the states", "program": "our DFT code", "known_error": "In our tests on 61 crystals, our DFT code and VASP agreed within 0.05 eV on a centre and 1 point on a share nine times in ten, but another choice of orbitals often changes a share by 10 to 60% of itself, and typically moves a centre by 0.1 eV, or by 0.3 for an early metal's d and 0.7 for a metal's p."}, "notes": ["Our DFT code projects the states on free atoms' orbitals, made orthogonal by Löwdin's method, and our own script averages over energy, so counts and shares are approximate.", "A shell's centre is the mean energy of the middle 80% of its filled states, over all its element's atoms, and its marks are the means around their 10% and 90% points. Its count includes its share of the bonds, so a formally empty shell has one too.", "Energies are from the Fermi level, and states are counted down to −12 eV, or −17 for Ga 4s and Ga 4p. A shell may have gaps between its marks, so its centre is a mean and needn't be a level. Weight in a distant band can pull a mark far out, and the centre too.", "Densities of states are of both spins, and are converged to about 5%, except beside narrow peaks and in dips. Those at the Fermi level are averaged over about 0.1 eV, so beside a steep edge they take in its tail.", "These states are calculated without spin–orbit coupling, which would split Au 5d."], "caution": "Some of these results are doubtful; see the notes after them.", "values": {"filled_shells": {"Cu 3d": {"electrons_per_atom": 9.8, "centre_eV": -2.66, "lower_mark_eV": -4.7, "upper_mark_eV": -2.0}, "Au 5d": {"electrons_per_atom": 9.7, "centre_eV": -4.81, "lower_mark_eV": -6.4, "upper_mark_eV": -2.7}, "Ga 4s": {"electrons_per_atom": 1.3, "centre_eV": -7.52, "lower_mark_eV": -10.1, "upper_mark_eV": -1.6}, "Ga 4p": {"electrons_per_atom": 2.7, "centre_eV": -4.56, "lower_mark_eV": -7.6, "upper_mark_eV": -0.6}}, "states_at_the_fermi_level_per_eV_per_atom": 0.31, "mean_states_per_eV_per_atom_in_ranges_from_the_fermi_level": {"−1.5 to 0 eV": 0.28, "−0.3 to 0 eV": 0.26, "0 to 0.3 eV": 0.33, "0 to 1.5 eV": 0.27}, "shares_at_the_fermi_level_percent": {"Ga 4p": 24, "Au 5d": 18, "Cu 3d": 13, "Ga 4s": 4, "the rest": 42}, "states_at_the_fermi_level_per_eV_per_atom_of_its_element": {"Cu 3d": 0.14, "Au 5d": 0.097, "Ga 4s": 0.078, "Ga 4p": 0.53}}, "structure": {"cell": {"a": 5.834, "c": 6.781}, "sites": [["Cu", "4c", 0, 0.5, 0], ["Au", "8f", 0.25, 0.25, 0.25], ["Ga", "2a", 0, 0, 0]], "relaxed_in": "r²SCAN", "starting_structure": "a calculated one from the Alexandria database"}, "ground_state": {"method": "r²SCAN", "program": "our DFT code", "energy_above_hull_meV_per_atom": 40, "magnetic_order": "none"}, "notes_on_the_results": {"notes": ["Within 1.5 eV of the Fermi level the density of states, per eV and atom and averaged over about 0.1 eV, is highest (0.34) at +0.10 eV. Within 1.5 eV of the Fermi level it is lowest (0.23) at +0.45 eV.", "The rest of the states lies in shells that aren't named, such as most elements' outer s, or in no orbital, as between the atoms. At the Fermi level it is so large that the named shells are a poor description. Most metals' empty p shells aren't projected on, so their neighbours' counts and shares take in part of that weight."]}, "run_times": {"this_property": ["Our DFT code, r²SCAN single point with density of states (7 atoms, 9×9×9 k-mesh, 16×16×16 k-mesh for the density of states): 18 s on 16 vCPUs (AMD EPYC)."]}}